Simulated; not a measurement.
{"formula": "Zn2Al2S5", "space_group": "P2_1", "property": "lattice thermal conductivity", "of": {"temperature_K": 300}, "method": {"name": "the phonons' Boltzmann equation with three-phonon, four-phonon and isotope scattering, and wave-like tunnelling between branches, on forces from r²SCAN", "program": "The DFT code, phono3py 4.13 and FourPhonon 1.3, with our own scripts for the force constants", "known_error": "In our test of r²SCAN near 300 K on 44 crystals that are bonded in three dimensions, it lay typically 13% above single crystals' measured values and 50% above polycrystals', and one in ten was off by a factor of 2."}, "notes": ["The crystal is taken as perfectly ordered, and any mixing of its elements on one kind of site, as in a solid solution, would usually lower the conductivity, and greatly if their masses differ widely.", "The conductivity is a mean over directions, for the perfect lattice as it is at 0 K, whether or not that survives to this temperature.", "The force constants were fitted to the forces in 142 randomly displaced supercells, with Born charges found by perturbation theory with r²SCAN.", "The strongest bonds set the cubic forces' share, which says little of a loosely held atom.", "The carriers' medians are weighted by the heat that each mode carries, and that of the free path needn't be the product of the other two. These medians follow whichever modes still carry the heat, so more scattering can raise them.", "Branches are counted from the lowest at each wavevector.", "The phonons' mesh has 405 wavevectors, and a listed mode's share of the heat is that of all its equivalent wavevectors together. The modes nearest Γ also stand for the longer waves that the mesh misses, so their shares, and those of the lowest frequencies, depend on the mesh.", "Tunnelling between branches is in the conductivity, and is left out of the shares of the heat and of the medians.", "An element's sites are numbered in the order in which the structure lists them.", "Wavevectors q are in the reciprocal axes of the conventional cell.", "The remaining notes are on the crystal's structure and ground state.", "The gap in r²SCAN is typically 20 to 30% too narrow, by our tests."], "structure": {"cell": {"a": 6.508, "b": 6.148, "c": 9.895, "beta": 109.16}, "sites": [["Zn", "2a", 0.0304, 0, 0.3893], ["Zn", "2a", 0.2388, 0.9863, 0.8077], ["Al", "2a", 0.1614, 0.4996, -0.0001], ["Al", "2a", 0.3712, 0.4972, 0.3968], ["S", "2a", 0.0406, 0.6156, 0.4009], ["S", "2a", 0.1639, 0.1299, 0.0037], ["S", "2a", 0.2433, 0.6119, 0.8091], ["S", "2a", 0.3758, 0.1286, 0.4057], ["S", "2a", 0.4276, 0.6228, 0.1983]], "relaxed_in": "r²SCAN", "starting_structure": "a calculated one from the Materials Project"}, "values": {"conductivity_W_per_m_K": 8.9, "conductivity_by_axis_W_per_m_K": {"a": 8.5, "b": 10, "c": 7.7}, "isotopically_pure_conductivity_W_per_m_K": 9.0, "conductivity_in_100_nm_grains_W_per_m_K": 3.3, "conductivity_by_axis_within_one_100_nm_grain_W_per_m_K": {"a": 3.0, "b": 4.1, "c": 2.8}, "frequency_below_which_heat_is_carried_in_100_nm_grains_cm-1": {"50%": 57, "90%": 116}, "percent_of_heat_by_the_lowest_three_branches_in_100_nm_grains": 77, "lattice_thermal_diffusivity_mm2_per_s": 5.2, "isochoric_heat_capacity_MJ_per_m3_K": 1.72, "heat_carriers": {"median_free_path_nm": 210, "median_speed_km_per_s": 2.8, "median_lifetime_ps": 60, "percent_of_heat_capacity_that_carries_half_the_heat": 0.37}, "frequency_below_which_heat_is_carried_cm-1": {"50%": 40, "90%": 72}, "percent_of_heat_by_frequency_cm-1": {"0 to 20": 15, "20 to 30": 12, "30 to 40": 25, "40 to 50": 18, "50 to 60": 10, "60 to 70": 10, "70 to 80": 5, "80 to 90": 1, "90 to 100": 0, "over 100": 5}, "percent_of_heat_by_branch": {"1": 35, "2": 34, "3": 21, "4": 2, "5": 2, "6": 0, "7 to 54": 5}, "modes_that_carry_the_most_heat": [{"branch": 1, "at": "q = (0, 1/9, 0)", "equivalent_wavevectors": 2, "frequency_cm-1": 16, "speed_km_per_s": 2.8, "lifetime_ps": 420, "percent_of_heat": 3.6}, {"branch": 2, "at": "q = (0, 1/9, 0)", "equivalent_wavevectors": 2, "frequency_cm-1": 17, "speed_km_per_s": 2.6, "lifetime_ps": 410, "percent_of_heat": 3.1}, {"branch": 2, "at": "q = (1/9, 0, 0)", "equivalent_wavevectors": 2, "frequency_cm-1": 19, "speed_km_per_s": 3.0, "lifetime_ps": 320, "percent_of_heat": 3.0}, {"branch": 1, "at": "q = (1/9, 0, 0)", "equivalent_wavevectors": 2, "frequency_cm-1": 17, "speed_km_per_s": 2.9, "lifetime_ps": 330, "percent_of_heat": 2.9}, {"branch": 3, "at": "q = (1/9, 0, 0)", "equivalent_wavevectors": 2, "frequency_cm-1": 32, "speed_km_per_s": 5.1, "lifetime_ps": 100, "percent_of_heat": 2.9}, {"branch": 1, "at": "q = (1/9, 1/9, 0)", "equivalent_wavevectors": 4, "frequency_cm-1": 25, "speed_km_per_s": 2.9, "lifetime_ps": 170, "percent_of_heat": 2.6}, {"branch": 3, "at": "q = (0, 1/9, 0)", "equivalent_wavevectors": 2, "frequency_cm-1": 36, "speed_km_per_s": 5.7, "lifetime_ps": 68, "percent_of_heat": 2.4}, {"branch": 3, "at": "q = (1/9, 1/9, 0)", "equivalent_wavevectors": 4, "frequency_cm-1": 43, "speed_km_per_s": 4.7, "lifetime_ps": 56, "percent_of_heat": 2.4}], "heat_capacity_weighted_anharmonic_linewidth_percent_of_frequency": 1.1, "cubic_forces_at_classical_thermal_displacements_percent_of_harmonic": 18, "four_phonon_percent_of_heat_carrying_phonons_scattering": 7, "tunnelling_percent_of_conductivity": 1}, "ground_state": {"method": "r²SCAN", "program": "dft", "energy_above_hull_meV_per_atom": 15, "magnetic_order": "none"}, "notes_on_the_results": {"notes": ["The conductivity would be 7% higher without four-phonon scattering, and unchanged in the relaxation-time approximation.", "Our own correction for the longest sound waves, which phono3py's mesh samples poorly, gives 19% of the conductivity.", "The grains' walls are taken to scatter every phonon. The conductivity in grains includes 0.13 W/(m K) of tunnelling, which was calculated again with the walls' scattering added to the modes' widths. The values by axis within one grain include tunnelling.", "By the fitted force constants, the lowest optical mode at Γ is 77 cm⁻¹, with 55% of its kinetic energy on Zn (34% on Zn1 and 22% on Zn2) and 35% on S; and the lowest mode of the waves that double the cell, at q = (0, 0, 1/2), is 45 cm⁻¹, moving the atoms mostly along a, with 49% of its kinetic energy on Zn (37% on Zn1 and 12% on Zn2), 40% on S (16% on S4 and 12% on S1) and 11% on Al (10% on Al2). A mode can be low because its atoms are heavy, so these shares needn't show which atom is held most loosely.", "A separate calculation of its harmonic spectrum, by frozen waves, found no imaginary mode at its own wavevectors."]}, "run_times": {"this_property": ["Drawing of randomly displaced supercells: 3 s on 4 vCPUs (AMD EPYC).", "r²SCAN single point, 146 runs: from 5 s (54 atoms, 2×2×2 k-mesh) to 29 s (90 atoms, 12 k-points) on 16 vCPUs (AMD EPYC), summing to 30 min.", "r²SCAN DFPT permittivity and Born charges with their ground state (18 atoms, 24 k-points, further k-points of its own for the field's response): 15 s on 16 vCPUs (AMD EPYC).", "phono3py and FourPhonon, phonon Boltzmann transport with three-phonon scattering and randomly sampled four-phonon processes, after a fit of force constants to given forces (18 atoms, 405 three-phonon q-points): 10 min on 16 vCPUs (AMD EPYC).", "Together these used 11 vCPU-hours."]}}